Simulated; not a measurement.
{"formula": "Er2O2(CN2)", "space_group": "P-3m1", "property": "quasiparticle band gap", "method": {"name": "G₀W₀ from r²SCAN, without phonons or spin–orbit coupling", "program": "our DFT code", "known_error": "In our tests on five crystals with 4f electrons in the core, to which it gave 4 to 7 eV, G₀W₀ from r²SCAN lay 0.4 to 2.2 eV above the measured gap, mostly an edge of absorption, which real 4f levels can lower."}, "notes": ["The 4f electrons of Er are held in the core, so this is the gap between the other bands, and any 4f level inside it is missed. There is no harder PAW file with that core, so every run has the usual one for Er.", "Excitons absorb light below this gap: by some tens of meV in a covalent semiconductor, by up to several tenths of an eV in an oxide, and by 1 to 4 eV where molecular ions or separate groups, such as NO₂⁻ or VO₄³⁻, hold them.", "Our DFT code gives the quasiparticle levels, and our own scripts extrapolate them in plane waves and k-points and interpolate them onto a denser mesh of k-points.", "The remaining notes are on the crystal's structure and ground state.", "Er is calculated as trivalent, with its 4f electrons held in the core, so their moment and levels are left out. Its PAW file is pslibrary's, regenerated with an added f projector that was set by agreement with VASP."], "caution": "Some of these results are doubtful; see the notes after them.", "values": {"band_gap_eV": 6.02, "gap_type": "direct, or nearly so", "valence_top_at": "Γ", "conduction_bottom_at": "Γ", "least_direct_gap_eV": 6.02, "numerical_error_eV": 0.06, "quasiparticle_weight_at_valence_top": 0.8, "quasiparticle_weight_at_conduction_bottom": 0.86, "gap_between_the_same_states_in_r²SCAN_eV": 4.41, "gap_between_the_same_states_with_bare_exchange_eV": 11.9}, "structure": {"cell": {"a": 3.656, "c": 8.11}, "sites": [["Er", "2d", "1/3", "2/3", 0.3237], ["C", "1a", 0, 0, 0], ["O", "2d", "1/3", "2/3", 0.6025], ["N", "2c", 0, 0, 0.1512]], "relaxed_in": "r²SCAN", "starting_structure": "a calculated one from the Materials Project"}, "ground_state": {"method": "r²SCAN", "program": "our DFT code", "energy_above_hull_meV_per_atom": 0, "band_gap_eV": 4.4, "magnetic_order_without_4f_moments": "none"}, "notes_on_the_results": {"notes": ["Other k-points, in another valley or along a flat band, lie so near an edge in energy that whether the gap is direct is too close to tell. Taken at face value, the valence band is 0.01 eV lower at A than at Γ.", "On 72 k-points, with the screening and the empty bands cut off at 100 eV, G₀W₀'s gap is an unconverged 5.51 eV. Extrapolating the mesh, from 32 and 72 points, changes that by 0.00 eV. Extrapolating the basis, by runs with harder PAW files and cutoffs of up to 400 eV on a coarser mesh, and by a remainder that is fitted to higher cutoffs in small cells, changes it by +0.51 eV. The numerical error is about ±0.06 eV, mostly from the basis.", "The remaining notes are on the crystal's structure and ground state.", "An estimate puts this formula's other structure higher. It rests on a stored DFT result in VASP's r²SCAN, shifted by a fit to the scale of our DFT code's r²SCAN. Only the shift depends on a structure that a learned potential relaxed."]}, "run_times": {"this_property": ["Our DFT code, G₀W₀@r²SCAN quasiparticle energies with their ground state, 5 runs (7 atoms): from 7 s (9 k-points, 237 bands, 100 eV screening cutoff) to 29 s (9 k-points, 918 bands, 260 eV screening cutoff) on 4 vCPUs (Intel Xeon), summing to 88 s.", "Our DFT code, G₀W₀@r²SCAN quasiparticle energies with their ground state (7 atoms, 9 k-points, 1,729 bands, 400 eV screening cutoff): 18 s on 16 vCPUs (AMD EPYC).", "Our DFT code, r²SCAN single point with band energies (7 atoms, 144 k-points, bands at 15 k-points): 3 s on 4 vCPUs (AMD EPYC).", "Together these used 11 vCPU-minutes."]}}